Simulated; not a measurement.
{"formula": "Sc6NiAg2", "space_group": "Amm2", "property": "a calculation that gave no result", "of": {"calculation": "magnetocrystalline anisotropy", "settings": {"functional": "r2SCAN", "self-consistent": false}}, "method": {"name": "magnetocrystalline anisotropy, for the crystal as relaxed in r²SCAN", "program": "dft"}, "notes": ["The remaining notes are on the crystal's structure and ground state.", "r²SCAN can give a metal moments that are too large, or that the real one lacks, and can choose the wrong order."], "structure": {"cell": {"a": 3.444, "b": 14.379, "c": 7.654}, "sites": [["Sc", "2a", 0, 0, 0], ["Sc", "2b", 0.5, 0, 0.366], ["Sc", "4d", 0, 0.1941, 0.3798], ["Sc", "4e", 0.5, 0.1245, 0.7147], ["Ni", "2a", 0, 0, 0.6234], ["Ag", "4e", 0.5, 0.1676, 0.0831]], "relaxed_in": "r²SCAN", "starting_structure": "a calculated one from the Alexandria database"}, "ground_state": {"method": "r²SCAN", "program": "dft", "energy_above_hull_meV_per_atom": 68, "magnetic_order": "ferromagnetic"}, "notes_on_the_results": {"notes": ["The anisotropy is not settled, since the spins' response to spin–orbit coupling could not be solved."]}, "run_times": {"this_calculation": ["r²SCAN single point with force-theorem magnetic anisotropy, stopped by an error (9 atoms, 275 k-points, spin-polarised): 2.6 min on 16 vCPUs (Intel Xeon)."]}}